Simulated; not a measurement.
{"formula": "Ca2ThSi8O20", "space_group": "I422", "property": "point defect", "of": {"defect": "Nb on Th's site"}, "method": {"name": "HSE06 supercell at one k-point, with the atoms held where r²SCAN left them after a search in PBEsol, and corrected for its size, with a higher spin's energy counted from its closed shell's by a second code", "program": "VASP 6.6.1, with our DFT code for the band gap and the permittivities, our DFT code for the energy of a higher spin against its closed shell, and pydefect 0.10.1 for the correction", "known_error": "Twenty donors' levels were 0.13 eV from measured ones on average, but the eight deeper than 0.1 eV were 0.3 off and the worst 1.2. None of those checks against measurement had a state whose energy was counted from its closed shell's by a second code, as one is here."}, "notes": ["Charges from +1 to −1 were calculated, in a supercell of 124 atoms whose images lie 10.6 Å apart. There, at one mean-value k-point, away from Γ, VASP relaxed ten defect structures with PBEsol, and then, with r²SCAN, the best at each charge that the defect held. A relaxation stops, often at its first step in the second functional, once it is predicted to gain under 4 meV more in the first or 8 meV in the second, and that gain is counted. One that runs out of steps may have up to 50 meV left. The size correction (after Kumagai and Oba) uses a static permittivity of 6.1 to 7.1 by axis.", "Where Nb has a partly filled d or f shell, its levels are less sure, since its structures and spins come from semilocal functionals, and a hybrid too can misplace such a shell.", "The remaining notes are on the crystal's structure and ground state.", "The gap in r²SCAN is typically 20 to 30% too narrow, by our tests."], "caution": "Some of these results are doubtful; see the notes after them.", "structure": {"cell": {"a": 7.478, "c": 15.041}, "sites": [["Ca", "4c", 0, 0.5, 0], ["Th", "2a", 0, 0, 0], ["Si", "16k", 0.1674, 0.2479, 0.6474], ["O", "8j", 0.2037, 0.7037, 0.25], ["O", "16k", 0.0485, 0.2463, 0.3733], ["O", "16k", 0.106, 0.2569, 0.9193]], "relaxed_in": "r²SCAN", "starting_structure": "a measured one from the Crystallography Open Database"}, "values": {"host_band_gap_eV": 6.79, "stable_charges": [1, 0, -1], "transition_levels": [{"charges": "+1/0", "above_valence_band_eV": 2.76, "below_conduction_band_eV": 4.04}, {"charges": "0/-1", "above_valence_band_eV": 5.33, "below_conduction_band_eV": 1.46}]}, "ground_state": {"method": "r²SCAN", "program": "our DFT code", "energy_above_hull_meV_per_atom": 0, "magnetic_order": "none"}, "notes_on_the_results": {"notes": ["VASP then ran HSE06 on three of the defect's structures and on the perfect cell, with the atoms held. Those are the states that were stable in r²SCAN or might become so, with any other spin that lay lowest in PBEsol but that neither of the two could hold, and the hybrid hasn't tested any other charge. The valence-band top is the perfect cell's highest level, moved by r²SCAN's step from its k-point to the true top, and the gap of 6.8 eV is HSE06's by our DFT code. These values leave out spin–orbit coupling, which hardly changes the ground state's gap.", "As the Fermi level rises through the gap, the defect's charge goes from +1 to 0, then −1. (+1/0) lies 2.76 eV above the valence-band top and 4.04 eV below the conduction-band bottom. (0/−1) lies 5.33 eV above the valence-band top and 1.46 eV below the conduction-band bottom.", "At a charge of +1, it has 8 O at 2.20 Å, where Th had 8 O at 2.41 Å. At a charge of 0, with one unpaired electron and 99% of the atoms' spin on one Nb, it has 8 O at 2.25 Å, where Th had 8 O at 2.41 Å. At a charge of −1, with two unpaired electrons and 84% of the atoms' spin on one Nb, it has 8 O at 2.25 to 2.44 Å, where Th had 8 O at 2.41 Å.", "Where a closed shell's last filled and first empty orbitals lay close in energy and were at least partly localised, our DFT code relaxed it in r²SCAN both without spin and as a triplet. For the charge of −1, where they lay 0.46 eV apart, the triplet was then relaxed in VASP too, and there it lies 0.74 eV lower than the closed shell, and so takes its place. Our DFT code then ran HSE06 on both spins, each held at its own structure in r²SCAN. The higher spin's energy is VASP's for the closed shell plus our DFT code's difference, and its atoms' spins are our DFT code's, by Hirshfeld's partition. In HSE06 the triplet at −1 is 0.66 eV lower than the closed shell, and takes its place. No state with opposed spins and no net moment was sought.", "Each charge's spin was chosen at a k-point that splits degenerate levels, and in PBEsol unless another came close there or a triplet was run as above, so a higher one may be the true one. Only the nearest neighbours are listed, so longer bonds may be left out.", "HSE06 often makes so wide a gap too narrow, by a few tenths of an eV or, in the widest, by over 2 eV, so levels may lie further from one edge or both than is given, and one just inside the true gap may be missed."]}, "run_times": {"this_property": ["Our DFT code, r²SCAN single point (31 atoms, 3×3×3 k-mesh): 19 s on 4 vCPUs (AMD EPYC).", "Our DFT code, HSE06 single point (31 atoms, 16 k-points): 49 s on 16 vCPUs (AMD EPYC).", "Our DFT code, r²SCAN single point with band energies (31 atoms, 75 k-points, bands at 4 k-points): 32 s on 4 vCPUs (AMD EPYC).", "Our DFT code, r²SCAN DFPT Γ-point phonons, permittivity and Born charges with their ground state (31 atoms, 3×3×3 k-mesh, further k-points of its own for the field's response): 73 s on 16 vCPUs (AMD EPYC).", "pydefect, finite-size charge corrections, 15 runs: 2 to 6 s each on 4 vCPUs, summing to 49 s.", "Our DFT code, r²SCAN relaxation of a supercell's atoms, to compare its spins (124 atoms, 1 k-point, 3 steps): 4.6 min on 4 vCPUs (Intel Xeon).", "Our DFT code, r²SCAN relaxation of a supercell's atoms, to compare its spins (124 atoms, 1 k-point, spin-polarised, 9 steps): 11 min on 16 vCPUs (Intel Xeon).", "Our DFT code, HSE06 single point of a supercell, to compare its spins, 2 runs (124 atoms, 1 k-point): 5.9 min and 12 min (spin-polarised) on 4 vCPUs (Intel Xeon).", "Its runs, timed or not, include those on the perfect crystal, and the semilocal search for the defect's structures."]}}